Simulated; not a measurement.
{"formula": "La2Mn3Cu9P7", "space_group": "P-6", "property": "orbital make-up of the electronic states", "method": {"name": "r²SCAN, with Löwdin's projections of the states", "program": "our DFT code", "known_error": "In our tests on 61 crystals, our DFT code and VASP agreed within 0.05 eV on a centre and 1 point on a share nine times in ten, but another choice of orbitals often changes a share by 10 to 60% of itself, and typically moves a centre by 0.1 eV, or by 0.3 for an early metal's d and 0.7 for a metal's p."}, "notes": ["Our DFT code projects the states on free atoms' orbitals, made orthogonal by Löwdin's method, and our own script averages over energy, so counts and shares are approximate.", "A shell's centre is the mean energy of the middle 80% of its filled states, over all its element's atoms, and its marks are the means around their 10% and 90% points. Its count includes its share of the bonds, so a formally empty shell has one too.", "Energies are from the Fermi level, and states are counted down to −12 eV, or −17 for La 5d and P 3p. A shell may have gaps between its marks, so its centre is a mean and needn't be a level. Weight in a distant band can pull a mark far out, and the centre too.", "Densities of states are of both spins, and are converged to about 5%, except beside narrow peaks and in dips. Those at the Fermi level are averaged over about 0.1 eV, so beside a steep edge they take in its tail.", "The rest of the states lies in shells that aren't named, such as most elements' outer s, or in no orbital, as between the atoms. Most metals' empty p shells aren't projected on, so their neighbours' counts and shares take in part of that weight.", "The d shell of La is wide enough to take in part of the neighbours' states, so its weight in the filled states and at the Fermi level can be too high.", "The f shell of La is empty in the free atom, so its count is mixed in from other states, and its weight in the filled states and at the Fermi level depends much on the projection.", "The remaining notes are on the crystal's structure and ground state.", "r²SCAN can give a metal moments that are too large, or that the real one lacks, and can choose the wrong order."], "caution": "The crystal's structure or ground state is in some doubt; see the notes after the results.", "values": {"filled_shells": {"La 5d": {"electrons_per_atom": 2.3, "centre_eV": null, "lower_mark_eV": null, "upper_mark_eV": -1.1}, "La 4f": {"electrons_per_atom": 0.3, "centre_eV": -2.36, "lower_mark_eV": -5.9, "upper_mark_eV": -0.5}, "Mn 3d": {"electrons_per_atom": 5.6, "centre_eV": -3.58, "lower_mark_eV": -5.5, "upper_mark_eV": -1.6}, "Cu 3d": {"electrons_per_atom": 9.7, "centre_eV": -3.81, "lower_mark_eV": -5.3, "upper_mark_eV": -2.4}, "P 3p": {"electrons_per_atom": 4.2, "centre_eV": -4.47, "lower_mark_eV": -7.0, "upper_mark_eV": -1.2}}, "states_at_the_fermi_level_per_eV_per_atom": 0.074, "mean_states_per_eV_per_atom_in_ranges_from_the_fermi_level": {"−1.5 to 0 eV": 0.31, "−0.3 to 0 eV": 0.099, "0 to 0.3 eV": 0.086, "0 to 1.5 eV": 0.39}, "shares_at_the_fermi_level_percent": {"P 3p": 35, "Mn 3d": 22, "Cu 3d": 18, "La 5d": 11, "La 4f": 3, "the rest": 11}, "states_at_the_fermi_level_per_eV_per_atom_of_its_element": {"La 5d": 0.086, "La 4f": 0.025, "Mn 3d": 0.11, "Cu 3d": 0.03, "P 3p": 0.079}}, "structure": {"cell": {"a": 9.596, "c": 3.894}, "sites": [["La", "1a", 0, 0, 0], ["La", "1d", "1/3", "2/3", 0.5], ["Mn", "3j", 0.4497, 0.212, 0], ["Cu", "3j", 0.0888, 0.7098, 0], ["Cu", "3k", 0.0345, 0.2811, 0.5], ["Cu", "3k", 0.5078, 0.4532, 0.5], ["P", "1f", "2/3", "1/3", 0.5], ["P", "3j", 0.076, 0.4464, 0], ["P", "3k", 0.2517, 0.2195, 0.5]], "relaxed_in": "r²SCAN", "starting_structure": "a measured one from the Crystallography Open Database"}, "ground_state": {"method": "r²SCAN", "program": "our DFT code", "energy_above_hull_meV_per_atom": 0, "magnetic_order": "ferrimagnetic", "kind_of_order_is_decided_in_this_method": false}, "notes_on_the_results": {"notes": ["Part of La 5d lies far down, among the s bands, which pull its lower mark down to −10.2 eV, and can pull its centre too, which comes out at −4.09 eV, so neither is given as a value.", "Within 1.5 eV of the Fermi level the density of states, per eV and atom and averaged over about 0.1 eV, is highest (0.73) at the upper end of that range. Within 1.5 eV of the Fermi level it is lowest (0.070) at +0.05 eV.", "The remaining notes are on the crystal's structure and ground state.", "The magnetic order is undecided, since the lowest states are too close to rank with confidence.", "A non-collinear magnetic order, of which none was calculated, is likely to be lower.", "In its magnetic order, a distortion shifts atoms by up to 0.03 Å, which is averaged out in the structure that is given."]}, "run_times": {"this_property": ["Our DFT code, r²SCAN single point with density of states (21 atoms, 225 k-points, 1,088-point k-mesh for the density of states, spin-polarised): 10 min on 16 vCPUs (AMD EPYC)."]}}